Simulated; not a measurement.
{"formula": "TmMg2", "space_group": "P6_3/mmc", "property": "orbital make-up of the electronic states", "method": {"name": "r²SCAN, with Löwdin's projections of the states", "program": "our DFT code", "known_error": "In our tests on 61 crystals, our DFT code and VASP agreed within 0.05 eV on a centre and 1 point on a share nine times in ten, but another choice of orbitals often changes a share by 10 to 60% of itself, and typically moves a centre by 0.1 eV, or by 0.3 for an early metal's d and 0.7 for a metal's p."}, "notes": ["Our DFT code projects the states on free atoms' orbitals, made orthogonal by Löwdin's method, and our own script averages over energy, so counts and shares are approximate.", "A shell's centre is the mean energy of the middle 80% of its filled states, over all its element's atoms, and its marks are the means around their 10% and 90% points. Its count includes its share of the bonds, so a formally empty shell has one too.", "Energies are from the Fermi level, and states are counted down to −17 eV. A shell may have gaps between its marks, so its centre is a mean and needn't be a level. Weight in a distant band can pull a mark far out, and the centre too.", "Densities of states are of both spins, and are converged to about 5%, except beside narrow peaks and in dips. Those at the Fermi level are averaged over about 0.1 eV, so beside a steep edge they take in its tail.", "The rest of the states lies in shells that aren't named, such as most elements' outer s, or in no orbital, as between the atoms. Most metals' empty p shells aren't projected on, so their neighbours' counts and shares take in part of that weight.", "The d shell of Tm is wide enough to take in part of the neighbours' states, so its weight in the filled states and at the Fermi level can be too high.", "The remaining notes are on the crystal's structure and ground state.", "Tm is calculated as trivalent, with its 4f electrons held in the core, so their moment and levels are left out. Its PAW file is pslibrary's, regenerated with an added f projector that was set by agreement with VASP."], "structure": {"cell": {"a": 5.981, "c": 9.737}, "sites": [["Tm", "4f", "1/3", "2/3", 0.0634], ["Mg", "2a", 0, 0, 0], ["Mg", "6h", 0.829, 0.658, 0.25]], "relaxed_in": "r²SCAN", "starting_structure": "a calculated one from the Materials Project"}, "values": {"filled_shells": {"Tm 5d": {"electrons_per_atom": 2.4, "centre_eV": -1.24, "lower_mark_eV": -3.3, "upper_mark_eV": -0.2}}, "states_at_the_fermi_level_per_eV_per_atom": 0.81, "mean_states_per_eV_per_atom_in_ranges_from_the_fermi_level": {"−1.5 to 0 eV": 0.64, "−0.3 to 0 eV": 0.81, "0 to 0.3 eV": 0.93, "0 to 1.5 eV": 0.69}, "shares_at_the_fermi_level_percent": {"Tm 5d": 64, "the rest": 36}, "states_at_the_fermi_level_per_eV_per_atom_of_its_element": {"Tm 5d": 1.56}}, "ground_state": {"method": "r²SCAN", "program": "our DFT code", "energy_above_hull_meV_per_atom": 0, "magnetic_order_without_4f_moments": "none"}, "notes_on_the_results": {"notes": ["Within 1.5 eV of the Fermi level the density of states, per eV and atom and averaged over about 0.1 eV, is highest (1.10) at +0.55 eV. It stays above half of that from −0.83 to +0.93 eV. Within 1.5 eV of the Fermi level it is lowest (0.17) at +1.35 eV."]}, "run_times": {"this_property": ["Our DFT code, r²SCAN single point with density of states (12 atoms, 196 k-points, 1,183-point k-mesh for the density of states): 15 s on 16 vCPUs (AMD EPYC)."]}}